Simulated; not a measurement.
{"formula": "AgHfO(PO4)", "space_group": "C2/c", "property": "refractive index and optical absorption", "method": {"name": "r²SCAN by independent particles, moved to HSE06's gap, without excitons, local fields, phonons or spin–orbit coupling", "program": "dft", "known_error": "In our tests on 54 crystals with direct gaps over 1.2 eV, it missed the refractive index measured below the gap by 3% on average, while Abbe numbers were about a quarter too high, and absorption near the edge was often only half the measured."}, "notes": ["The remaining notes are on the crystal's structure and ground state.", "r²SCAN puts Cu's and Ag's filled d levels too high, so such a compound's gap is typically 0.8 to 1.5 eV too narrow, and can close."], "values": {"refractive_index_at_long_wavelengths": 1.83, "electronic_permittivity": 3.34, "refractive_index_at_589_nm": 1.85, "refractive_index_at_589_nm_by_polarisation": {"perpendicular to the bc plane": 1.8, "along b": 1.85, "along c": 1.91}, "birefringence_at_long_wavelengths": 0.101, "birefringence_at_589_nm": 0.109, "abbe_number": 47, "onset_of_direct_absorption_at_1_per_μm_eV": 5.32, "onset_above_band_gap_eV": 0.7, "onset_of_direct_absorption_at_10_per_μm_eV": 6.01, "direct_absorption_at_589_nm_per_μm": 0, "efficiency_of_an_ideal_solar_cell_0.5_μm_thick_by_direct_absorption_percent": 0.0}, "structure": {"cell": {"a": 7.111, "b": 8.708, "c": 7.606, "beta": 117.04}, "sites": [["Ag", "4e", 0, 0.3264, 0.25], ["Hf", "4a", 0, 0, 0], ["P", "4e", 0, 0.6758, 0.25], ["O", "4e", 0, 0.0743, 0.25], ["O", "8f", 0.0737, 0.2227, 0.6275], ["O", "8f", 0.1805, 0.431, 0.887]], "relaxed_in": "r²SCAN", "starting_structure": "a calculated one from the Alexandria database"}, "ground_state": {"method": "r²SCAN", "program": "dft", "energy_above_hull_meV_per_atom": 41, "magnetic_order": "none"}, "notes_on_the_results": {"notes": ["Every transition is moved up by 1.25 eV, which makes the least direct gap 4.62 eV, as in HSE06. That is also its band gap.", "The transition across r²SCAN's least direct gap, at Γ, is weak: its Kane energy 2|p|²/m is 0.08 eV, as a mean over polarisations. The first transition at that point whose mean Kane energy is 1 eV or more lies 1.62 eV higher.", "Direct absorption that is under 1 per μm, but can still matter in a thick piece, begins at the least direct gap of 4.62 eV.", "Some polarisation reaches 1 per μm at 5.25 eV, and at 5.68 eV all of them do, a spread of 0.43 eV. The first polarisation lies at 31° from a and the last along b, 90° apart.", "Up to 12 eV, the mean ε₂, smoothed, has peaks of 1.7 at 6.4 eV and 4.0 at 9.0 eV.", "The onsets share the error of HSE06's gap. In our tests on crystals other than halides to which it gave 4 to 6 eV, HSE06 missed 14 measured band gaps by 0.4 eV on average, nearly always too narrow, and 28 edges of absorption by as much, either way."]}, "run_times": {"this_property": ["HSE06 single point with band energies (16 atoms, 30 k-points, bands at 5 k-points): 23 s on 16 vCPUs (AMD EPYC).", "r²SCAN single point with independent-particle optics, 2 runs (16 atoms, 100 k-points): 29 s (1 k-point for the optics, 35 empty bands) and 9.0 min (57 empty bands) on 4 vCPUs (AMD EPYC).", "Together these used 44 vCPU-minutes."]}}